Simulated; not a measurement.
{"property": "core-level binding energies and their shifts (XPS)", "surface": "bare TiN(100)", "species": "What this step leaves on the surface.", "step": "Dissociative adsorption, on bare TiN(100): HfCl₄ dissociates at its bond to Cl", "equation": "HfCl₄ → HfCl₃* + Cl*", "notation": "A star marks what is bound to the surface.", "molecules": ["HfCl₄, hafnium tetrachloride"], "structure_from": "r²SCAN+rVV10 in our DFT code relaxed it, after a search with a learned potential. In that functional the step's energy is -2.15 eV, where a negative one is downhill. That doesn't show that the step occurs, and the product may have lower forms.", "series": ["Core levels after a step on several surfaces: HfCl₄ dissociates at its bond to Cl, changing the surface", "Core levels after a step on bare TiN(100): MCl₄ dissociates at its bond to Cl, changing the central atom M", "Core levels after a step on bare TiN(100): HfL₄ dissociates at its bond to L, changing the ligand L", "Core levels after a step on bare TiN(100): HfCl₄ loses one Cl after another, the first as it arrives from the gas, changing the number of ligands already lost"], "slab": "The slab was cut from the bulk crystal, with 4 atomic layers. The lowest 2 are held at the bulk's places. Here its cell has 52 Ti, 52 N, Hf and 4 Cl in all, on 1.16 nm², which makes 0.86 of the added species per nm².", "definition": "A binding energy is the energy that takes one electron out of that atom's core shell, with the other electrons relaxed and the nuclei held, as in the main line of an X-ray photoelectron spectrum (XPS). It counts from the Fermi level. For a shift from a gas, the clean face's work function is added. A shift is this line less the other, so that a positive one is a higher binding energy. Its initial-state part is the change in the depth of the shell's Kohn–Sham level without a hole, and its final-state part is the rest, which is negative where the hole is better screened. Satellites, multiplets and vibrations are left out.", "method": "Plane-wave PAW DFT in VASP 6.6.1, in r²SCAN, RPBE and PBEsol, all on that one structure, with a cutoff of 450 eV, real-space projectors, Gaussian smearing of 0.15 eV, a Γ-centred 3×3 mesh, and the Coulomb kernel cut off across the vacuum. The PAW files are Ti_sv, N_GW, Hf_sv_GW and Cl_GW. Each energy is the difference of two self-consistent total energies, with and without the hole (ΔSCF). The hole is spherical and has no spin, and the rest of the core is frozen. The runs have no spin. The electron goes to the Fermi level. Our own classical correction, for a charge and its mirror image with the calculated dipole, takes out the repulsion of the hole's periodic images. Charges are Bader's, from critic2, and count the hole's own. They're only a rough guide to a shift, since a hole makes its atom's basin swell, and the border between two atoms of one element moves easily. So a species' gain of Bader electrons overstates what the hole draws from the slab, most of all where its atom is bonded to the surface. A bond here is a distance within about 0.4 Å of the sum of two covalent radii.", "scale": "The calculation gives only differences, so each functional is made to match one measured line of each element, which no shift depends on: Hf 4f7/2 at 14.2 eV from the Fermi level in hafnium (as given by the X-Ray Data Booklet); Cl 2p3/2 at 207.39 eV in HCl gas (as given by Beach, 1985); Ti 2p3/2 at 453.8 eV from the Fermi level in titanium (as given by the X-Ray Data Booklet); N 1s at 405.52 eV in NH3 gas (as given by Jana and Herbert, 2023).", "known_errors": "Our lab check was on faces of metals, clean and with atoms or small molecules. r²SCAN missed 19 measured shifts of the substrate's own top atoms by 0.07 eV on average, or 20% of their mean size (RPBE by 0.06 eV and PBEsol by 0.06 eV), and by 0.1 at most, and had the right sign in 15 of the 15 of 0.2 eV or more. It missed 34 binding energies by 0.20 eV on average, or 0.05% (RPBE by 0.26 eV and PBEsol by 0.27 eV), and by 0.7 at most. In a change of those from one species or surface to another it missed by 0.29 eV, or 23% of the changes' mean size. That met our own marks. It had no case like this one, with such a species on this sort of substrate, so these values' errors may be larger. A transition metal's own line in a compound is less sure: r²SCAN missed 6 measured shifts of Ti, Cr, Fe and Co between gases by 0.45 eV on average, or 18% (HSE06 by 0.30 eV). The scale of Hf and Ti is set in a metallic crystal, and carries over to other materials less well. On such scales r²SCAN's binding energies of gases were off from measurements by -0.1 to +0.1 eV for Sn, -1.2 to -0.3 eV for Ti, -1.1 to -0.3 eV for Cr, +0.3 to +0.4 eV for Fe and +0.2 to +0.9 eV for Co (at most 0.3%), and no other element was tested. A distance between such a line and another element's has that error too, and shifts between like compounds should be surer. On the molecules by which we chose the PAW files, r²SCAN's shifts differed on average from those of all-electron PySCF, whose whole core relaxes, by 0.04 eV for Hf (2%; 3 molecules; 0.25 eV in the final-state part alone), 0.09 eV for Cl (3%; 7 molecules; 0.03 eV in the final-state part alone), 0.09 eV for Ti (3%; 3 molecules; 0.10 eV in the final-state part alone) and 0.04 eV for N (1%; 8 molecules; 0.02 eV in the final-state part alone). In tests on Al, Cu or Ru, a line moved by 0.02 eV on average and 0.07 at most with the holes twice as far apart, at the same coverage (6 holes, in PBEsol); by 0.01 eV on average and 0.02 at most with a finer k-mesh (6 holes, in PBEsol); by 0.04 eV on average and 0.14 at most with a cutoff of 600 eV and exact projectors (6 holes, in r²SCAN). At the top of a tall species the holes' distance moved one by 0.11 eV. No thicker slab of a metal was tested. No shift of a surface species from a free molecule was checked against measurements, and such a one also has the error of the face's vacuum level. The lines are for this coverage, and include the field of the species in the other cells. In three PBEsol tests outside metals, a quarter of the coverage moved a line by 0.14 to 0.37 eV, or 14 to 27% of the species' change to the vacuum level. A line also depends on its structure: bonds 0.02 Å shorter moved one molecule's Hf 4f by 0.22 eV.", "doubts_on_the_structure": ["The program warned of the electronic state or energy of the path's end (density in vacuum)."], "substrate": {"about": "Its own lines are of a hole in a supercell of 128 atoms of the bulk crystal, at the slab's calculated lattice. The scales' crystals have lattices of their own, so even a pure metal's line can differ a little from the one that sets its scale.", "binding_energy_eV": {"Ti 2p3/2": {"r²SCAN": 454.73, "RPBE": 454.75, "PBEsol": 454.76}, "N 1s": {"r²SCAN": 397.22, "RPBE": 397.22, "PBEsol": 397.43}}, "clean_face's_work_function_eV": {"r²SCAN": 2.71, "RPBE": 2.63, "PBEsol": 2.91}, "work_function_with_the_species_in_r²SCAN_eV": 3.73}, "lines": [{"line": "Hf 4f7/2", "atom": "Hf1", "which_is": "Hf in Cl3Hf, bonded to 3 Cl, and to N of the surface", "atoms_like_it_with_itself": 1, "bond_lengths_ang": {"Cl": [2.36, 2.38, 2.39], "surface N": [2.02]}, "height_over_the_clean_face's_outermost_heavy_atom_ang": 2.1, "binding_energy_eV": {"r²SCAN": 15.93, "RPBE": 15.79, "PBEsol": 15.72}, "shifts": [{"from": "free HfCl4's Hf bonded to 4 Cl", "eV": {"r²SCAN": -5.63, "RPBE": -5.49, "PBEsol": -5.26}, "initial-state_part_in_r²SCAN_eV": -2.18, "final-state_part_in_r²SCAN_eV": -3.45}], "in_r²SCAN": {"bader_charge_without_and_with_the_hole_e": [2.03, 1.69], "species'_gain_of_bader_electrons_with_the_hole": 1.21, "correction_for_the_hole's_images_already_included_eV": 0.0}}, {"line": "Cl 2p3/2", "atom": "Cl2", "which_is": "Cl, bonded to Ti of the surface", "atoms_like_it_with_itself": 1, "bond_lengths_ang": {"surface Ti": [2.35]}, "height_over_the_clean_face's_outermost_heavy_atom_ang": 2.4, "binding_energy_eV": {"r²SCAN": 198.08, "RPBE": 198.05, "PBEsol": 198.03}, "shifts": [{"from": "free HfCl4's Cl bonded to Hf", "eV": {"r²SCAN": -5.34, "RPBE": -5.35, "PBEsol": -5.21}, "initial-state_part_in_r²SCAN_eV": -3.11, "final-state_part_in_r²SCAN_eV": -2.23}], "in_r²SCAN": {"bader_charge_without_and_with_the_hole_e": [-0.7, -0.01], "species'_gain_of_bader_electrons_with_the_hole": 0.49, "correction_for_the_hole's_images_already_included_eV": -0.03}}, {"line": "Cl 2p3/2", "atom": "Cl3", "which_is": "Cl in Cl3Hf, bonded to Hf, and to Ti of the surface", "atoms_like_it_with_itself": 3, "bond_lengths_ang": {"Hf": [2.36], "surface Ti": [2.64]}, "height_over_the_clean_face's_outermost_heavy_atom_ang": 2.6, "binding_energy_eV": {"r²SCAN": 199.88, "RPBE": 199.84, "PBEsol": 199.83}, "shifts": [{"from": "free HfCl4's Cl bonded to Hf", "eV": {"r²SCAN": -3.54, "RPBE": -3.56, "PBEsol": -3.41}, "initial-state_part_in_r²SCAN_eV": -1.06, "final-state_part_in_r²SCAN_eV": -2.48}], "in_r²SCAN": {"bader_charge_without_and_with_the_hole_e": [-0.64, -0.05], "species'_gain_of_bader_electrons_with_the_hole": 0.73, "range_of_the_like_atoms'_initial-state_shifts_from_this_one_eV": [-0.05, 0.0], "correction_for_the_hole's_images_already_included_eV": -0.01}}, {"line": "Ti 2p3/2", "atom": "Ti4", "which_is": "surface Ti bonded to 5 N, and to Cl of the species", "atoms_like_it_with_itself": 3, "bond_lengths_ang": {"N": [2.04, 2.06, 2.11, 2.16, 2.23], "species Cl": [2.82]}, "height_over_the_clean_face's_outermost_heavy_atom_ang": -0.1, "binding_energy_eV": {"r²SCAN": 454.74, "RPBE": 454.75, "PBEsol": 454.75}, "shifts": [{"from": "the substrate's own line", "eV": {"r²SCAN": 0.01, "RPBE": -0.01, "PBEsol": 0.0}, "initial-state_part_in_r²SCAN_eV": 0.08, "final-state_part_in_r²SCAN_eV": -0.07}], "in_r²SCAN": {"bader_charge_without_and_with_the_hole_e": [1.78, 1.41], "range_of_the_like_atoms'_initial-state_shifts_from_this_one_eV": [-0.15, 0.03], "correction_for_the_hole's_images_already_included_eV": 0.0}}, {"line": "Ti 2p3/2", "atom": "Ti5", "which_is": "surface Ti bonded to 5 N, and to Cl of the species", "atoms_like_it_with_itself": 1, "bond_lengths_ang": {"N": [2.06, 2.11, 2.13, 2.16, 2.2], "species Cl": [2.35]}, "height_over_the_clean_face's_outermost_heavy_atom_ang": 0.1, "binding_energy_eV": {"r²SCAN": 455.26, "RPBE": 455.2, "PBEsol": 455.19}, "shifts": [{"from": "the substrate's own line", "eV": {"r²SCAN": 0.53, "RPBE": 0.44, "PBEsol": 0.43}, "initial-state_part_in_r²SCAN_eV": 0.58, "final-state_part_in_r²SCAN_eV": -0.05}], "in_r²SCAN": {"bader_charge_without_and_with_the_hole_e": [1.93, 1.55], "correction_for_the_hole's_images_already_included_eV": 0.0}}, {"line": "N 1s", "atom": "N6", "which_is": "surface N bonded to 5 Ti, and to Hf of the species", "atoms_like_it_with_itself": 1, "bond_lengths_ang": {"Ti": [2.1, 2.22, 2.22, 2.23, 2.24], "species Hf": [2.02]}, "height_over_the_clean_face's_outermost_heavy_atom_ang": 0.1, "binding_energy_eV": {"r²SCAN": 397.71, "RPBE": 397.68, "PBEsol": 397.87}, "shifts": [{"from": "the substrate's own line", "eV": {"r²SCAN": 0.49, "RPBE": 0.46, "PBEsol": 0.44}, "initial-state_part_in_r²SCAN_eV": 0.43, "final-state_part_in_r²SCAN_eV": 0.06}], "in_r²SCAN": {"bader_charge_without_and_with_the_hole_e": [-1.88, -1.55], "correction_for_the_hole's_images_already_included_eV": 0.0}}], "agreement_of_the_functionals": {"shifts_whose_sign_they_agree_on": 5, "shifts_whose_sign_they_disagree_on": 0, "other_shifts_within_0.1_eV_of_zero_in_one_or_more": 1, "their_mean_span": "0.14 eV, or 5% of the shifts' mean size"}, "clean_face's_top_atoms'_binding_energies_in_r²SCAN_eV": ["N bonded to 5 Ti, 0.0 Å deep: 396.83", "Ti bonded to 5 N, 0.2 Å deep: 454.80", "N bonded to 6 Ti, 2.2 Å deep: 397.44", "Ti bonded to 6 N, 2.2 Å deep: 454.55"], "structure": {"about": "In Å, with z along the outward normal. The atoms with lines are numbered, and the rest of the species and the slab's nearest atoms follow.", "cell_ang": [[10.77, 0.0, 0.0], [0.0, 10.77, 0.0], [0.0, 0.0, 20.0]], "atoms": ["Hf1 0.00 0.00 0.00", "Cl2 -1.14 6.04 0.28", "Cl3 -0.42 2.29 0.41", "Ti4 2.24 0.19 -2.22", "Ti5 -1.20 5.98 -2.07", "N6 0.06 -0.21 -2.01", "Cl 2.31 -0.20 0.57", "Cl -2.11 -0.98 0.51", "N 4.23 0.62 -2.16", "N 2.13 0.20 -4.27", "N -0.78 3.96 -2.22", "Ti 0.06 -0.20 -4.11", "N -3.27 5.58 -2.19", "N 2.56 -1.89 -2.18", "N -1.60 8.07 -2.22", "N 0.91 6.41 -2.20", "N 1.74 2.29 -2.16", "N -1.18 6.00 -4.27", "Ti -2.11 -0.65 -2.21", "Ti -0.36 1.96 -2.21", "Ti 0.48 -2.39 -2.29", "Ti 4.19 0.61 -4.30", "Ti 4.64 -1.47 -2.30", "Ti 2.53 -1.86 -4.31", "Ti 3.79 2.71 -2.30", "Ti 1.70 2.25 -4.29", "Ti -2.86 3.53 -2.30", "Ti -3.67 7.63 -2.30", "Ti 1.32 4.37 -2.30", "N -2.45 1.45 -2.16", "Ti -3.23 5.59 -4.32", "Ti -0.77 3.93 -4.30"]}, "run_times": ["the ground state of a slab in VASP, in PBEsol and then RPBE and then r²SCAN (109 atoms): 4,537 s on 16 vCPUs (AMD EPYC).", "a core hole of a slab in VASP, in PBEsol and then RPBE and then r²SCAN, 6 runs (109 atoms): 2,859 to 5,879 s each on 16 vCPUs (AMD EPYC, Intel Xeon)."]}